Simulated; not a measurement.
{"formula": "Na2CeTiCl8", "space_group": "P2/m", "property": "magnetic ground state among collinear orders", "method": {"name": "r²SCAN+U+rVV10 (U = 1.4 eV on Ti)", "program": "dft", "known_error": "On oxides and halides with a U in our tests, it told rightly whether a magnet has a net moment or is an antiferromagnet in 158 of 184, missed measured ordered moments by 0.3 μB on average, and gave an order to 10 of 11 that really have none."}, "notes": ["The moments are spins alone, and a site's is that within a sphere whose radius is about 0.4 of its atom's shortest bond.", "r²SCAN leaves the 4f electron of trivalent Ce at the Fermi level, which can make an insulator a metal. A partly filled 4f shell has several states in r²SCAN, and a calculation can end in one that is up to 0.1 eV per atom above the lowest.", "Beside the open 4f shell of trivalent Ce, Eu or Yb, the gap in r²SCAN+U+rVV10 usually opens at the 4f levels, and was 4 to 8 times too narrow in our tests on five oxides.", "The moment on Ce is the spin alone, without the orbital moment, which opposes the spin and is usually larger."], "caution": "Some of these results are doubtful; see the notes after them.", "values": {"magnetic_order": "ferromagnetic", "kind_of_order_is_decided_in_this_method": false, "net_moment_μB_per_formula_unit": 2.0, "magnetisation_T": 0.075, "site_moments_μB": {"Ce": 1.0, "Ti": 0.82}, "list_of_orders": [{"order": "parallel spins", "energy_meV_per_magnetic_atom": 0}, {"order": "spins opposed in none of the Ti–Ti pairs at 6.12 Å, all at 6.35 Å and none of the Ce–Ti pairs at 4.00 Å", "energy_meV_per_magnetic_atom": 0.0}, {"order": "spins opposed in all of the Ti–Ti pairs at 6.12 Å, all at 6.35 Å and none of the Ce–Ti pairs at 4.00 Å", "energy_meV_per_magnetic_atom": 0.1}, {"order": "Ce opposed to Ti (spins opposed in none of the Ti–Ti pairs at 6.12 Å, none at 6.35 Å and all of the Ce–Ti pairs at 4.00 Å)", "energy_meV_per_magnetic_atom": 3.3}]}, "structure": {"cell": {"a": 6.121, "b": 7.997, "c": 6.351, "beta": 91.77}, "sites": [["Na", "2i", 0, 0.2622, 0], ["Ce", "1g", 0.5, 0, 0.5], ["Ti", "1h", 0.5, 0.5, 0.5], ["Cl", "2m", 0.2376, 0, 0.1524], ["Cl", "2n", 0.2715, 0.5, 0.1918], ["Cl", "4o", 0.2694, 0.2766, 0.6519]], "relaxed_in": "r²SCAN+U+rVV10 (U = 1.4 eV on Ti)", "starting_structure": "a calculated one from the Alexandria database"}, "ground_state": {"method": "r²SCAN+U+rVV10", "program": "dft", "energy_above_hull_meV_per_atom": 47}, "notes_on_the_results": {"notes": ["By their coarse meshes of k-points, the list's energies can be several meV off.", "The magnetic order is undecided, since the lowest states are too close to rank with confidence. One of them has opposed spins and no net moment, and the values are for another.", "This is the lowest state found from 13 collinear starts. The list's distances and energies, per Ce or Ti atom, are from rougher runs with fewer k-points, on the structure relaxed from parallel spins. With the full k-points, and relaxed only where that promised a gain, the best other state lies within 0.1 meV per Ce or Ti atom of it. In the rougher runs, an opposed order at +1.7 meV per Ce or Ti atom has a gap in r²SCAN+U+rVV10 that is 0.07 eV wider than parallel spins'. The list leaves out further states, from +1.6 up.", "The electrons with a U may settle in several states, and this is the lowest that a search found in this cell."]}}